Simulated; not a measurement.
{"material": "amorphous SiO₂/largely crystalline HfO₂ with an oxide layer of 50% Ag and 50% V", "family": "dipole layers between amorphous silica and largely crystalline hafnia", "design": {"dopant": "Ag", "codopant": "V", "share": 50}, "added_cations_1e14_per_cm2": {"Ag": 3.63, "V": 3.63}, "method": "Learned potentials made this structure. NEP89 quenched the two films, and PET-MAD relaxed them, and then, with every mass set to 25 u, melted the middle of the stack at 5000 K, held it at 3200 K for 4.5 ps, cooled it to 1400 K in 9 ps and then to 100 K, and relaxed it. r²SCAN at 500 eV (PAW, Γ point, dipole correction) then relaxed it for up to 12 steps, towards 0.12 eV/Å. Atoms tagged 0 stayed where the potentials put them, and those tagged 2 moved as one body. The undoped stacks' and crystalline oxides' values were calculated beforehand in the DFT code, with the same PAW files. A threshold shift is the vacuum step of a blank, which is the same stack with a layer of HfO₂, less this stack's.", "check_against_measurements": "This method missed its check: for six elements, differences between mean shifts were 0.32 V off, where 0.25 was allowed and predicting no change gives 0.44. That supports a large change's direction, and not its size. The other quantities are unchecked. No measured shift was compared for Ag. No measured shift was compared for V.", "limits": "There is no silicon channel, gate metal or fixed charge, and the layer was put at the interface by hand. The potentials have no explicit long-range electrostatics. PET-MAD's energies favour large dipoles more than r²SCAN's do, so it probably exaggerates differences between layers. The slab's free faces can set its gap. The melt's height is fixed by an assumed volume for each oxide, which the added thickness mostly repeats.", "note": "This is one small glass. Its step scatters from glass to glass by 0.6 to 1.2 V, depending on the layer, so only the mean of many is a prediction. A state's shares are as the DFT code divides it among the atoms, and another division would give other shares.", "zero_of_the_shifts": "The blank only adds HfO₂ to HfO₂, which should shift nothing, yet its vacuum step lies 0.26 ± 0.05 V from that of the stack with no layer, for an unknown cause. So the zero of these shifts is unsure by about that much, and those from the blank were mostly more negative than the measured ones.", "threshold_shift_of_all_cells_V": {"mean": -0.588, "standard_error": 0.077, "cells": 123, "mean_from_the_stack_with_no_layer": -0.32}, "r2SCAN": {"vacuum_step_hafnia_less_silica_eV": -0.02, "slab_gap_eV": 1.639, "highest_filled_state_shares": {"O": 0.95, "Si": 0.0, "Hf": 0.04, "V": 0.0, "Ag": 0.0}, "lowest_empty_state_shares": {"O": 0.23, "Si": 0.0, "Hf": 0.03, "V": 0.73, "Ag": 0.01}, "threshold_shift_V": -0.864, "largest_force_left_eV_per_angstrom": 0.089, "dopants": {"Ag": {"effective_coordination_number": 2.19, "oxygen_bond_angstrom": 2.157, "share_of_its_oxygens_on_Si": 0.38, "share_of_its_oxygens_on_Hf": 0.25}, "V": {"effective_coordination_number": 3.87, "oxygen_bond_angstrom": 1.726, "share_of_its_oxygens_on_Si": 0.2, "share_of_its_oxygens_on_Hf": 0.47}}, "Si_O_Si_bridges": 45, "oxygens_on_one_Si": 6, "O_O_bonds": 0}, "structure_from_the_learned_potentials": {"cell_angstrom": [10.5, 10.5, 29.0], "elements": "O Si O O O O Si O O O Si O O Si O O Si Si Si O O Si O O O Si Si O Si O O O Si O O Si Si O O Si O Si O Si O O O O Si Si O O Si O O Si O O Si O O O O O O O Si O O O Si O O O Hf O O O O O Hf O O Hf O O Hf O O O Hf O O O Hf O O O Hf O Hf O O O O O O O O O O O Hf O O Hf Hf Hf O O Hf O O Hf Hf Hf Hf Hf Hf Hf O O O Hf Hf Hf O O O O O O Hf O V O O O V V Ag O O V Ag O Ag O O O O Ag O O", "tags": "01001000101100110111010010110011010010011000100000010010000101110110111111221222111211221221211221211122211212222211212222212122211111112111121211111111111111111111", "positions_angstrom": [[7.891, 5.193, 6.229], [9.277, 1.811, 10.342], [6.822, 0.282, 7.959], [1.609, 0.13, 7.91], [2.098, 1.151, 10.059], [0.536, 1.276, 5.788], [8.693, 3.921, 6.894], [8.406, 7.182, 7.931], [3.414, 8.681, 12.161], [0.491, 7.145, 7.823], [8.819, 4.721, 9.979], [7.785, 1.75, 9.785], [2.058, 3.404, 5.28], [9.74, 7.282, 8.869], [9.717, 6.097, 10.021], [6.94, 9.024, 9.998], [4.563, 2.6, 8.168], [2.21, 8.008, 11.326], [4.599, 4.22, 13.122], [7.325, 5.019, 10.421], [5.439, 8.671, 7.663], [9.857, 9.392, 11.098], [3.94, 5.146, 5.141], [1.858, 6.798, 5.55], [2.838, 4.998, 9.586], [4.308, 0.776, 5.839], [5.988, 5.848, 10.849], [0.843, 8.948, 11.569], [6.03, 9.64, 8.813], [7.02, 7.79, 5.756], [5.921, 9.542, 12.457], [3.923, 0.731, 11.884], [7.302, 1.797, 8.225], [9.717, 8.734, 9.621], [4.41, 7.724, 5.395], [0.564, 7.515, 6.227], [6.93, 8.641, 11.578], [9.622, 7.086, 5.599], [4.414, 2.258, 5.091], [3.746, 0.948, 10.297], [9.638, 0.526, 11.276], [1.221, 1.483, 8.712], [6.127, 2.892, 8.266], [3.434, 6.524, 5.877], [5.19, 4.821, 11.766], [3.928, 3.719, 7.214], [5.436, 10.142, 5.482], [4.317, 1.161, 7.431], [8.194, 6.815, 6.35], [3.628, 3.622, 5.625], [8.135, 2.38, 6.941], [0.192, 4.596, 16.193], [0.884, 2.815, 6.209], [3.536, 6.479, 7.487], [10.171, 1.601, 9.034], [1.424, 10.497, 6.288], [8.848, 4.271, 8.454], [2.868, 0.084, 5.551], [5.616, 8.594, 6.046], [9.47, 3.4, 10.839], [0.703, 9.109, 5.969], [6.566, 7.088, 11.748], [5.309, 2.771, 13.435], [4.713, 10.292, 9.625], [10.112, 3.799, 6.12], [4.172, 2.401, 9.721], [3.474, 6.337, 9.12], [1.507, 2.741, 7.725], [5.071, 6.419, 9.656], [8.571, 8.802, 12.033], [4.322, 9.905, 12.75], [2.699, 7.679, 9.819], [4.832, 5.236, 14.342], [10.371, 7.166, 15.608], [10.081, 0.603, 22.38], [8.334, 9.987, 22.093], [6.533, 0.835, 20.229], [6.582, 9.665, 23.905], [8.332, 7.263, 21.901], [8.329, 2.013, 21.894], [10.412, 2.858, 17.197], [5.2, 6.484, 17.708], [10.093, 6.046, 20.207], [4.831, 8.517, 23.482], [2.389, 10.388, 17.317], [4.854, 2.7, 16.176], [1.33, 8.519, 23.486], [1.33, 4.74, 22.096], [2.74, 7.656, 16.113], [4.83, 9.988, 22.09], [8.33, 3.264, 23.48], [5.166, 9.813, 17.419], [8.332, 4.738, 22.093], [10.125, 0.9, 20.29], [8.441, 1.74, 19.605], [3.082, 1.972, 23.849], [3.086, 7.223, 23.858], [6.075, 8.468, 19.333], [6.581, 5.852, 22.384], [2.945, 0.4, 20.207], [4.7, 10.078, 19.365], [0.241, 4.573, 13.016], [4.829, 4.74, 22.094], [6.578, 7.224, 23.853], [6.58, 1.972, 23.847], [1.066, 6.471, 17.908], [1.668, 2.436, 18.005], [4.827, 7.264, 21.898], [3.501, 8.378, 19.387], [4.829, 2.014, 21.893], [10.077, 1.971, 23.852], [1.33, 9.989, 22.093], [3.08, 0.603, 22.378], [1.328, 7.266, 21.903], [9.734, 0.968, 17.914], [5.412, 2.807, 20.078], [8.332, 8.516, 23.484], [1.289, 0.287, 19.029], [3.08, 9.665, 23.906], [1.327, 2.016, 21.896], [4.829, 3.264, 23.479], [10.082, 9.663, 23.909], [10.078, 7.221, 23.862], [8.335, 5.34, 19.499], [10.08, 5.854, 22.387], [3.536, 3.181, 17.663], [1.329, 3.266, 23.482], [6.583, 0.601, 22.378], [3.08, 5.854, 22.386], [4.761, 6.764, 19.676], [6.561, 5.905, 20.292], [4.395, 4.198, 19.126], [2.97, 6.043, 20.295], [3.663, 9.427, 16.14], [4.182, 6.269, 15.923], [6.553, 8.141, 17.393], [6.58, 4.412, 23.907], [3.01, 4.867, 16.776], [9.342, 3.564, 18.688], [0.707, 8.981, 19.323], [7.337, 1.483, 17.763], [10.08, 4.412, 23.909], [1.353, 7.216, 19.776], [3.079, 4.412, 23.909], [1.013, 6.169, 16.253], [6.966, 1.052, 15.196], [5.402, 7.959, 15.701], [7.248, 3.722, 15.093], [8.251, 0.735, 16.595], [6.085, 2.516, 15.01], [9.306, 3.417, 14.075], [7.971, 6.583, 17.951], [9.418, 1.864, 15.681], [1.746, 5.221, 13.091], [1.267, 4.031, 10.478], [2.059, 5.841, 14.617], [7.835, 5.287, 16.32], [8.042, 9.532, 16.679], [3.976, 10.143, 14.297], [2.99, 3.98, 12.855], [1.808, 6.593, 12.011], [9.329, 7.982, 13.993], [7.245, 3.46, 19.82], [4.581, 1.664, 18.708]]}, "structure_after_r2SCAN": {"cell_angstrom": [10.5, 10.5, 29.0], "elements": "O Si O O O O Si O O O Si O O Si O O Si Si Si O O Si O O O Si Si O Si O O O Si O O Si Si O O Si O Si O Si O O O O Si Si O O Si O O Si O O Si O O O O O O O Si O O O Si O O O Hf O O O O O Hf O O Hf O O Hf O O O Hf O O O Hf O O O Hf O Hf O O O O O O O O O O O Hf O O Hf Hf Hf O O Hf O O Hf Hf Hf Hf Hf Hf Hf O O O Hf Hf Hf O O O O O O Hf O V O O O V V Ag O O V Ag O Ag O O O O Ag O O", "tags": "01001000101100110111010010110011010010011000100000010010000101110110111111221222111211221221211221211122211212222211212222212122211111112111121211111111111111111111", "positions_angstrom": [[7.891, 5.193, 6.229], [9.288, 1.809, 10.341], [6.822, 0.282, 7.959], [1.609, 0.13, 7.91], [2.104, 1.155, 10.053], [0.536, 1.276, 5.788], [8.693, 3.921, 6.894], [8.406, 7.182, 7.931], [3.44, 8.7, 12.154], [0.491, 7.145, 7.823], [8.835, 4.72, 9.978], [7.798, 1.75, 9.778], [2.058, 3.404, 5.28], [9.74, 7.282, 8.869], [9.739, 6.092, 10.012], [6.949, 9.034, 9.992], [4.563, 2.6, 8.168], [2.239, 7.993, 11.346], [4.723, 4.222, 13.158], [7.348, 5.047, 10.409], [5.439, 8.671, 7.663], [9.871, 9.378, 11.112], [3.94, 5.146, 5.141], [1.858, 6.798, 5.55], [2.86, 4.978, 9.564], [4.308, 0.776, 5.839], [6.016, 5.87, 10.849], [0.854, 8.909, 11.574], [6.03, 9.64, 8.813], [7.02, 7.79, 5.756], [5.94, 9.573, 12.452], [3.934, 0.746, 11.884], [7.302, 1.797, 8.225], [9.717, 8.726, 9.629], [4.41, 7.724, 5.395], [0.564, 7.515, 6.227], [6.949, 8.668, 11.58], [9.622, 7.086, 5.599], [4.414, 2.258, 5.091], [3.749, 0.95, 10.298], [9.672, 0.517, 11.258], [1.221, 1.483, 8.712], [6.127, 2.892, 8.266], [3.434, 6.524, 5.877], [5.24, 4.845, 11.779], [3.928, 3.719, 7.214], [5.436, 10.142, 5.482], [4.317, 1.161, 7.431], [8.194, 6.815, 6.35], [3.628, 3.622, 5.625], [8.135, 2.38, 6.941], [0.362, 4.623, 16.219], [0.884, 2.815, 6.209], [3.536, 6.479, 7.487], [10.171, 1.605, 9.023], [1.424, 10.497, 6.288], [8.848, 4.271, 8.454], [2.868, 0.084, 5.551], [5.616, 8.594, 6.046], [9.482, 3.401, 10.823], [0.703, 9.109, 5.969], [6.58, 7.116, 11.742], [5.473, 2.796, 13.453], [4.715, 10.292, 9.621], [10.112, 3.799, 6.12], [4.176, 2.401, 9.718], [3.491, 6.335, 9.122], [1.507, 2.741, 7.725], [5.083, 6.414, 9.653], [8.576, 8.83, 12.046], [4.343, 9.925, 12.754], [2.709, 7.66, 9.827], [4.961, 5.241, 14.372], [10.547, 7.205, 15.615], [10.244, 0.629, 22.404], [8.497, 10.013, 22.117], [6.688, 0.885, 20.245], [6.745, 9.691, 23.929], [8.496, 7.289, 21.925], [8.492, 2.039, 21.918], [10.562, 2.91, 17.236], [5.359, 6.525, 17.722], [10.263, 6.078, 20.232], [4.994, 8.543, 23.506], [2.53, 10.383, 17.358], [4.967, 2.729, 16.202], [1.493, 8.545, 23.51], [1.493, 4.766, 22.12], [2.856, 7.642, 16.122], [4.994, 10.014, 22.114], [8.493, 3.29, 23.504], [5.29, 9.848, 17.427], [8.495, 4.764, 22.118], [10.281, 0.944, 20.302], [8.576, 1.78, 19.648], [3.245, 1.998, 23.873], [3.249, 7.249, 23.882], [6.225, 8.521, 19.345], [6.744, 5.878, 22.408], [3.099, 0.405, 20.237], [4.841, 10.12, 19.379], [0.4, 4.467, 12.984], [4.992, 4.766, 22.118], [6.741, 7.25, 23.877], [6.743, 1.998, 23.871], [1.182, 6.518, 17.943], [1.813, 2.443, 18.025], [4.99, 7.29, 21.922], [3.651, 8.401, 19.401], [4.992, 2.039, 21.918], [10.24, 1.997, 23.876], [1.493, 10.015, 22.117], [3.244, 0.629, 22.402], [1.491, 7.292, 21.927], [9.852, 0.99, 17.93], [5.556, 2.867, 20.117], [8.495, 8.542, 23.508], [1.436, 0.319, 19.089], [3.243, 9.691, 23.93], [1.49, 2.042, 21.92], [4.992, 3.29, 23.503], [10.246, 9.689, 23.933], [10.241, 7.247, 23.886], [8.498, 5.385, 19.548], [10.243, 5.88, 22.411], [3.671, 3.218, 17.706], [1.492, 3.292, 23.506], [6.746, 0.627, 22.402], [3.243, 5.88, 22.41], [4.919, 6.794, 19.709], [6.717, 5.939, 20.314], [4.573, 4.254, 19.128], [3.133, 6.066, 20.314], [3.774, 9.439, 16.168], [4.334, 6.295, 15.96], [6.686, 8.202, 17.407], [6.743, 4.438, 23.931], [3.138, 4.922, 16.826], [9.491, 3.607, 18.718], [0.859, 9.014, 19.364], [7.469, 1.525, 17.791], [10.243, 4.438, 23.934], [1.513, 7.253, 19.824], [3.242, 4.438, 23.933], [1.177, 6.217, 16.298], [7.088, 1.121, 15.221], [5.511, 7.999, 15.714], [7.376, 3.786, 15.172], [8.435, 0.783, 16.657], [6.221, 2.56, 15.052], [9.391, 3.616, 14.21], [8.121, 6.642, 18.0], [9.538, 1.925, 15.724], [1.873, 5.184, 13.116], [1.272, 4.095, 10.497], [2.174, 5.804, 14.627], [7.862, 5.296, 16.462], [8.177, 9.566, 16.627], [4.014, 10.157, 14.302], [3.121, 3.956, 12.891], [1.9, 6.57, 12.037], [9.294, 8.165, 14.194], [7.392, 3.499, 19.859], [4.7, 1.718, 18.761]]}, "run_times": ["melt and quench of 2 cells with the learned potential PET-MAD, 64 runs (164 atoms): 2,254 to 5,257 s each on 4 vCPUs (AMD EPYC, Intel Xeon).", "r²SCAN relaxation, 126 runs (164 atoms): 85 to 1,202 s each on 16 vCPUs (AMD EPYC, Intel Xeon).", "HSE06 single point, 4 runs (164 atoms): 884 to 1,703 s each on 16 vCPUs (Intel Xeon)."]}